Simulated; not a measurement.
{"formula": "LaYNi", "space_group": "P2_1/m", "property": "electric field gradients and quadrupole couplings", "method": {"name": "r²SCAN", "program": "our DFT code", "known_error": "In our tests on 74 crystals, 83 quadrupole couplings of various elements lay typically 10% from the measured ones, and within 25% four times in five, though small ones can be far off."}, "notes": ["The gradients are for atoms at rest. Vzz is the tensor's principal value of largest size. A coupling is the size of eQVzz/h, for the isotope's tabulated quadrupole moment Q (Stone, IAEA, INDC(NDS)-0833, 2021).", "The gradient at Ni is less sure than the known error says. In our repeats of gradients over 0.3 × 10²¹ V/m² that passed our other checks, our DFT code's and VASP's sizes differed by over a quarter at 17 of 48 sites of Ni and 12 of 44 of Ir, against 4% of all others."], "caution": "Some of these results are doubtful; see the notes after them.", "values": {"sites": {"La": {"Vzz_1e21_V_per_m2": 3.31, "asymmetry": 0.52, "Vzz_axis": "towards a neighbouring Ni", "isotope": "139La", "quadrupole_coupling_size_MHz": 16.5, "highest_NQR_line_MHz": 3.43}, "Y": {"Vzz_1e21_V_per_m2": 4.19, "asymmetry": 0.93}, "Ni": {"Vzz_1e21_V_per_m2": 4.76, "asymmetry": 0.19, "isotope": "61Ni", "quadrupole_coupling_size_MHz": 18.6, "highest_NQR_line_MHz": 9.38}}}, "structure": {"cell": {"a": 5.534, "b": 4.441, "c": 6.934, "beta": 108.66}, "sites": [["La", "2e", 0.0086, 0.25, 0.3082], ["Y", "2e", 0.5689, 0.25, 0.8179], ["Ni", "2e", 0.1349, 0.25, 0.9563]], "relaxed_in": "r²SCAN", "starting_structure": "a calculated one from the Alexandria database"}, "ground_state": {"method": "r²SCAN", "program": "our DFT code", "energy_above_hull_meV_per_atom": 42, "magnetic_order": "none"}, "notes_on_the_results": {"notes": ["At Y and Ni, a coarser mesh of k-points may change the gradient by up to a quarter, or by 0.04 × 10²¹ V/m² where it is small.", "Where the asymmetry is near 1, Vzz's sign and axis say little."]}, "run_times": {"this_property": ["Our DFT code, r²SCAN single point with electric field gradients, 2 runs (6 atoms): 13 s (1,080 k-points) and 33 s (2,496 k-points) on 16 vCPUs (AMD EPYC)."]}}